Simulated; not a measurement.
{"formula": "Mg3Cu4Al7", "space_group": "C2/m", "property": "electric field gradients and quadrupole couplings", "method": {"name": "r²SCAN", "program": "dft", "known_error": "In our tests on 74 crystals, 83 quadrupole couplings of various elements lay typically 10% from the measured ones, and within 25% four times in five, though small ones can be far off."}, "notes": ["The gradients are for atoms at rest. Vzz is the tensor's principal value of largest size. A coupling is the size of eQVzz/h, for the isotope's tabulated quadrupole moment Q (Stone, IAEA, INDC(NDS)-0833, 2021). A site's number counts its element's sites in the structure's order."], "structure": {"cell": {"a": 14.427, "b": 4.006, "c": 9.361, "beta": 123.73}, "sites": [["Mg", "2a", 0, 0, 0], ["Mg", "4i", 0.3082, 0, 0.2982], ["Cu", "4i", 0.1106, 0, 0.8198], ["Cu", "4i", 0.3309, 0, 0.7341], ["Al", "2c", 0, 0, 0.5], ["Al", "4i", 0.1655, 0, 0.4248], ["Al", "4i", 0.3192, 0, 0.9857], ["Al", "4i", 0.4887, 0, 0.7006]], "relaxed_in": "r²SCAN", "starting_structure": "a calculated one from the Alexandria database"}, "values": {"sites": {"Mg1": {"Vzz_1e21_V_per_m2": -0.62, "asymmetry": 0.35, "isotope": "25Mg", "quadrupole_coupling_size_MHz": 2.99, "highest_NQR_line_MHz": 0.877}, "Mg2": {"Vzz_1e21_V_per_m2": 1.1, "asymmetry": 0.24, "isotope": "25Mg", "quadrupole_coupling_size_MHz": 5.27, "highest_NQR_line_MHz": 1.56}, "Cu1": {"Vzz_1e21_V_per_m2": 2.3, "asymmetry": 0.78, "Vzz_axis": "along a", "isotope": "63Cu", "quadrupole_coupling_size_MHz": 12.2, "highest_NQR_line_MHz": 6.71}, "Cu2": {"Vzz_1e21_V_per_m2": -2.41, "asymmetry": 0.62, "Vzz_axis": "towards a neighbouring Al", "isotope": "63Cu", "quadrupole_coupling_size_MHz": 12.8, "highest_NQR_line_MHz": 6.81}, "Al1": {"Vzz_1e21_V_per_m2": -2.07, "asymmetry": 0.05, "isotope": "27Al", "quadrupole_coupling_size_MHz": 7.33, "highest_NQR_line_MHz": 2.2}, "Al2": {"Vzz_1e21_V_per_m2": 1.68, "asymmetry": 0.05, "isotope": "27Al", "quadrupole_coupling_size_MHz": 5.95, "highest_NQR_line_MHz": 1.78}, "Al3": {"Vzz_1e21_V_per_m2": -1.36, "asymmetry": 0.1, "isotope": "27Al", "quadrupole_coupling_size_MHz": 4.82, "highest_NQR_line_MHz": 1.44}, "Al4": {"Vzz_1e21_V_per_m2": 2.11, "asymmetry": 0.22, "isotope": "27Al", "quadrupole_coupling_size_MHz": 7.46, "highest_NQR_line_MHz": 2.22}}}, "ground_state": {"method": "r²SCAN", "program": "dft", "energy_above_hull_meV_per_atom": 73, "magnetic_order": "none"}, "notes_on_the_results": {"notes": ["By Löwdin's projections, Cu1's d orbitals hold 9.73 electrons, and dxy + dx²−y² − (dxz + dyz)/2 − dz² is −0.04, with z along the axis of Vzz; Cu2's d orbitals hold 9.74 electrons, and dxy + dx²−y² − (dxz + dyz)/2 − dz² is +0.01, with z along the axis of Vzz. These counts move charge from anions to cations, so they compare only between sites with like neighbours, and to about 0.03 electron. A positive imbalance makes Vzz more positive, but uneven p orbitals, which aren't counted, often outweigh it.", "At Mg1, Mg2, Al1, Al2, Al3 and Al4, a coarser mesh of k-points may change the gradient by up to a quarter, or by 0.04 × 10²¹ V/m² where it is small."]}, "run_times": {"this_property": ["r²SCAN single point with electric field gradients, 2 runs (14 atoms): 13 s (384 k-points) and 19 s (882 k-points) on 16 vCPUs (AMD EPYC).", "r²SCAN single point (14 atoms, 432 k-points): 17 s on 16 vCPUs (AMD EPYC).", "Together these used 13 vCPU-minutes."]}}